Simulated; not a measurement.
{"formula": "Ca3B2N4", "space_group": "Immm", "property": "electric field gradients and quadrupole couplings", "method": {"name": "r²SCAN", "program": "dft", "known_error": "In our tests on 74 crystals, 83 quadrupole couplings of various elements lay typically 10% from the measured ones, and within 25% four times in five, though small ones can be far off."}, "notes": ["The gradients are for atoms at rest. Vzz is the tensor's principal value of largest size. A coupling is the size of eQVzz/h, for the isotope's tabulated quadrupole moment Q (Stone, IAEA, INDC(NDS)-0833, 2021). A site's number counts its element's sites in the structure's order.", "The remaining notes are on the crystal's structure and ground state.", "The gap in r²SCAN is typically 20 to 30% too narrow, by our tests."], "caution": "The crystal's structure or ground state is in some doubt; see the notes after the results.", "structure": {"cell": {"a": 3.538, "b": 6.401, "c": 10.804}, "sites": [["Ca", "2a", 0, 0, 0], ["Ca", "4j", 0.5, 0, 0.2951], ["B", "4h", 0, 0.2163, 0.5], ["N", "8l", 0, 0.2481, 0.378]], "relaxed_in": "r²SCAN", "starting_structure": "a calculated one from the Open Quantum Materials Database"}, "values": {"sites": {"Ca1": {"Vzz_1e21_V_per_m2": 1.29, "asymmetry": 0.61, "isotope": "43Ca", "quadrupole_coupling_size_MHz": 1.27, "highest_NQR_line_MHz": 0.262}, "Ca2": {"Vzz_1e21_V_per_m2": -2.78, "asymmetry": 0.14, "isotope": "43Ca", "quadrupole_coupling_size_MHz": 2.74, "highest_NQR_line_MHz": 0.586}, "B": {"Vzz_1e21_V_per_m2": -3.47, "asymmetry": 0.03, "Vzz_axis": "along c (towards a neighbouring N)", "isotope": "11B", "quadrupole_coupling_size_MHz": 3.4, "highest_NQR_line_MHz": 1.7}, "N": {"Vzz_1e21_V_per_m2": -1.73, "asymmetry": 0.41, "isotope": "14N", "quadrupole_coupling_size_MHz": 0.854, "highest_NQR_line_MHz": 0.729}}}, "ground_state": {"method": "r²SCAN", "program": "dft", "energy_above_hull_meV_per_atom": 93, "magnetic_order": "none"}, "notes_on_the_results": {"notes": ["By Löwdin's projections, B's p orbital along the axis of Vzz holds 0.81 electrons, and the two across it 0.71 each on average. These counts move charge from anions to cations, so they compare only between sites with like neighbours, and to about 0.03 electron. In our tests an imbalance of under 0.2 electron followed the gradient poorly.", "The remaining notes are on the crystal's structure and ground state.", "The crystal lies 93 meV per atom above another structure of this formula, one from the Materials Project in space group Cmce."]}, "run_times": {"this_property": ["r²SCAN single point with electric field gradients (9 atoms, 324 k-points): 14 s on 4 vCPUs (Intel Xeon).", "r²SCAN single point (9 atoms, 324 k-points): 12 s on 4 vCPUs (Intel Xeon).", "Together these used 1.7 vCPU-minutes."]}}